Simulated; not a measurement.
{"material": "amorphous SiO₂/largely crystalline HfO₂ with an oxide layer of 75% Sn and 25% Tc", "family": "dipole layers between amorphous silica and largely crystalline hafnia", "design": {"dopant": "Tc", "codopant": "Sn", "share": 75}, "added_cations_1e14_per_cm2": {"Sn": 5.44, "Tc": 1.81}, "method": "Learned potentials made this structure. NEP89 quenched the two films, and PET-MAD relaxed them, and then, with every mass set to 25 u, melted the middle of the stack at 5000 K, held it at 3200 K for 4.5 ps, cooled it to 1400 K in 9 ps and then to 100 K, and relaxed it. r²SCAN at 500 eV (PAW, Γ point, dipole correction) then relaxed it for up to 12 steps, towards 0.12 eV/Å. Atoms tagged 0 stayed where the potentials put them, and those tagged 2 moved as one body. The undoped stacks' and crystalline oxides' values were calculated beforehand in the DFT code, with the same PAW files. A threshold shift is the vacuum step of a blank, which is the same stack with a layer of HfO₂, less this stack's. In trials with Tc alone, no chain of bonds joined the silica to the hafnia in 8 of 11 cells. The shift of such a cell is that of two separate faces with the oxide between them, and not of a bonded gate stack.", "check_against_measurements": "This method missed its check: for six elements, differences between mean shifts were 0.32 V off, where 0.25 was allowed and predicting no change gives 0.44. That supports a large change's direction, and not its size. The other quantities are unchecked. No measured shift was compared for Sn. No measured shift was compared for Tc.", "limits": "There is no silicon channel, gate metal or fixed charge, and the layer was put at the interface by hand. The potentials have no explicit long-range electrostatics. PET-MAD's energies favour large dipoles more than r²SCAN's do, so it probably exaggerates differences between layers. The slab's free faces can set its gap. The melt's height is fixed by an assumed volume for each oxide, which the added thickness mostly repeats.", "note": "This is one small glass. Its step scatters from glass to glass by 0.6 to 1.2 V, depending on the layer, so only the mean of many is a prediction. A state's shares are as the DFT code divides it among the atoms, and another division would give other shares.", "zero_of_the_shifts": "The blank only adds HfO₂ to HfO₂, which should shift nothing, yet its vacuum step lies 0.26 ± 0.05 V from that of the stack with no layer, for an unknown cause. So the zero of these shifts is unsure by about that much, and those from the blank were mostly more negative than the measured ones.", "threshold_shift_of_all_cells_V": {"mean": 0.016, "standard_error": 0.079, "cells": 110, "mean_from_the_stack_with_no_layer": 0.303}, "r2SCAN": {"vacuum_step_hafnia_less_silica_eV": -2.182, "slab_gap_eV": 1.679, "highest_filled_state_shares": {"O": 0.95, "Si": 0.0, "Hf": 0.04, "Sn": 0.01, "Tc": 0.0}, "lowest_empty_state_shares": {"O": 0.5, "Si": 0.0, "Hf": 0.01, "Sn": 0.02, "Tc": 0.47}, "threshold_shift_V": 0.353, "largest_force_left_eV_per_angstrom": 0.06, "dopants": {"Sn": {"effective_coordination_number": 5.07, "oxygen_bond_angstrom": 2.036, "share_of_its_oxygens_on_Si": 0.1, "share_of_its_oxygens_on_Hf": 0.6}, "Tc": {"effective_coordination_number": 3.87, "oxygen_bond_angstrom": 1.714, "share_of_its_oxygens_on_Si": 0.0, "share_of_its_oxygens_on_Hf": 0.38}}, "Si_O_Si_bridges": 47, "oxygens_on_one_Si": 2, "O_O_bonds": 0}, "structure_from_the_learned_potentials": {"cell_angstrom": [10.5, 10.5, 30.0], "elements": "O O Si O O Si O O O O Si Si O Si O O Si Si Si O Si O O O Si Si O O O O Si Si O O O O Si O O O O O Si O Si Si O Si O O O O Si O O O O O O O O Si O Si Si Si O O Si O O O O O Hf O O O O O O Hf Hf Hf Hf O Hf Hf O O O O O O O Hf O Hf O O O O O O Hf O Hf Hf O O Hf O Hf O O O O O Hf Hf Hf O O Hf O O O Hf O O O Hf Hf O O Hf O O O O Hf Hf O O O O Sn O O O O O O O O Tc Tc O Sn Sn Sn O O Sn O O O O O Sn O", "tags": "100111001101111001110010100101000110100000010100001100010110011111110101211221212111122111112222212112211222112221221111111122221112212212112222111111111111111111111111111", "positions_angstrom": [[10.13, 5.201, 10.15], [4.109, 6.675, 7.316], [1.584, 4.051, 7.839], [9.313, 9.476, 12.067], [7.547, 5.759, 10.719], [0.885, 4.294, 10.651], [2.352, 7.379, 5.562], [8.678, 5.124, 7.456], [3.656, 2.278, 10.024], [8.118, 3.632, 9.35], [1.629, 8.667, 6.283], [9.037, 5.526, 11.325], [2.918, 7.748, 16.224], [1.714, 9.015, 9.412], [6.652, 10.142, 11.996], [1.655, 8.47, 7.909], [7.398, 9.168, 8.372], [2.983, 8.208, 11.847], [8.135, 10.348, 11.314], [3.822, 4.038, 12.233], [3.836, 0.393, 6.14], [2.869, 3.189, 7.371], [1.411, 8.389, 12.399], [0.127, 3.354, 7.674], [2.918, 5.346, 12.683], [7.943, 5.652, 6.092], [7.91, 9.407, 5.272], [0.287, 8.667, 10.107], [6.96, 10.434, 7.452], [2.869, 8.226, 10.226], [5.672, 6.67, 7.735], [6.789, 10.482, 5.831], [5.194, 10.15, 5.59], [2.154, 0.094, 9.488], [4.011, 9.41, 12.332], [5.534, 3.272, 6.497], [10.411, 8.326, 11.666], [0.074, 8.82, 5.795], [6.182, 8.06, 8.431], [6.534, 6.389, 6.404], [7.602, 4.289, 5.219], [2.514, 9.981, 5.889], [3.943, 3.288, 6.141], [4.804, 10.475, 10.097], [9.007, 8.393, 5.998], [5.094, 10.494, 11.703], [3.984, 0.674, 7.746], [2.973, 6.073, 6.31], [8.116, 2.613, 7.122], [3.692, 1.853, 5.387], [0.346, 2.816, 11.065], [1.887, 4.265, 9.409], [9.042, 3.619, 7.97], [3.614, 4.779, 5.487], [7.008, 1.477, 5.186], [3.597, 6.746, 12.179], [8.846, 6.849, 5.445], [1.517, 5.076, 11.908], [8.937, 4.13, 12.197], [8.65, 8.45, 7.596], [5.913, 5.393, 8.703], [3.629, 0.798, 9.318], [8.591, 1.422, 11.422], [9.562, 2.592, 12.081], [4.53, 2.906, 11.282], [6.84, 4.589, 9.811], [9.631, 6.911, 11.967], [5.853, 3.612, 10.653], [7.038, 2.917, 5.956], [7.915, 9.759, 9.794], [1.665, 5.462, 7.061], [4.842, 1.557, 12.183], [0.408, 5.959, 24.807], [3.4, 2.263, 17.794], [2.658, 4.407, 20.744], [8.048, 7.7, 22.798], [5.328, 0.705, 22.994], [3.266, 10.292, 18.729], [8.092, 2.448, 24.753], [3.964, 9.364, 21.176], [0.403, 2.459, 24.812], [5.277, 9.306, 19.288], [2.734, 7.73, 20.733], [10.335, 5.819, 19.35], [5.291, 6.043, 19.381], [0.401, 9.462, 24.814], [6.8, 4.2, 24.38], [7.825, 7.732, 20.661], [9.092, 9.518, 21.109], [5.195, 7.623, 14.728], [9.112, 4.222, 19.069], [6.522, 7.589, 19.08], [8.048, 4.198, 22.795], [8.092, 9.445, 24.759], [5.327, 4.205, 22.99], [1.55, 7.71, 24.384], [0.078, 0.707, 22.996], [2.906, 0.556, 20.588], [2.798, 7.716, 22.798], [1.097, 3.884, 19.614], [8.746, 2.15, 16.324], [8.048, 0.697, 22.8], [5.327, 7.708, 22.992], [9.104, 2.43, 21.1], [5.253, 2.589, 19.151], [0.076, 7.71, 22.998], [4.212, 2.456, 23.279], [6.799, 7.7, 24.383], [6.524, 9.275, 21.075], [8.57, 9.709, 16.349], [1.548, 0.71, 24.388], [8.097, 5.944, 24.753], [9.463, 2.454, 23.282], [6.33, 2.637, 21.148], [5.651, 2.453, 24.807], [2.844, 9.461, 24.758], [9.854, 4.622, 15.088], [1.453, 6.18, 20.516], [7.661, 4.106, 20.633], [10.386, 9.591, 19.55], [7.847, 0.782, 17.358], [4.545, 2.864, 14.965], [6.697, 5.941, 20.926], [7.274, 0.735, 20.687], [2.799, 4.208, 22.794], [2.849, 5.96, 24.748], [2.846, 2.463, 24.756], [9.465, 5.954, 23.281], [1.081, 1.046, 19.913], [0.723, 2.323, 17.582], [3.999, 5.941, 21.148], [9.461, 9.457, 23.285], [6.797, 0.7, 24.385], [5.813, 1.606, 17.188], [5.655, 5.954, 24.804], [4.216, 5.957, 23.276], [9.233, 5.904, 21.102], [0.077, 4.205, 22.996], [0.192, 7.576, 15.145], [9.544, 7.702, 19.201], [1.553, 4.207, 24.382], [4.211, 9.457, 23.283], [5.65, 9.453, 24.811], [2.798, 0.714, 22.801], [3.455, 0.378, 15.769], [2.562, 5.674, 14.223], [0.924, 5.731, 15.36], [6.256, 4.325, 19.035], [5.108, 6.202, 17.138], [3.55, 2.552, 20.873], [5.163, 0.756, 20.03], [3.923, 7.636, 19.154], [7.322, 2.079, 19.05], [1.45, 9.221, 20.702], [0.875, 9.463, 17.699], [4.61, 7.654, 16.293], [4.89, 1.385, 15.653], [0.806, 0.614, 15.632], [10.149, 2.43, 19.348], [10.37, 2.684, 15.365], [10.403, 9.314, 15.913], [1.744, 3.663, 15.667], [1.059, 5.607, 17.501], [2.051, 0.654, 17.344], [5.254, 9.087, 17.09], [5.994, 0.59, 14.681], [10.045, 2.063, 13.514], [9.364, 0.67, 18.774], [7.095, 10.087, 18.856], [2.162, 3.863, 17.619], [3.656, 4.546, 18.954]]}, "structure_after_r2SCAN": {"cell_angstrom": [10.5, 10.5, 30.0], "elements": "O O Si O O Si O O O O Si Si O Si O O Si Si Si O Si O O O Si Si O O O O Si Si O O O O Si O O O O O Si O Si Si O Si O O O O Si O O O O O O O O Si O Si Si Si O O Si O O O O O Hf O O O O O O Hf Hf Hf Hf O Hf Hf O O O O O O O Hf O Hf O O O O O O Hf O Hf Hf O O Hf O Hf O O O O O Hf Hf Hf O O Hf O O O Hf O O O Hf Hf O O Hf O O O O Hf Hf O O O O Sn O O O O O O O O Tc Tc O Sn Sn Sn O O Sn O O O O O Sn O", "tags": "100111001101111001110010100101000110100000010100001100010110011111110101211221212111122111112222212112211222112221221111111122221112212212112222111111111111111111111111111", "positions_angstrom": [[10.107, 5.15, 10.183], [4.109, 6.675, 7.316], [1.584, 4.051, 7.839], [9.254, 9.396, 12.08], [7.509, 5.65, 10.792], [0.852, 4.21, 10.64], [2.352, 7.379, 5.562], [8.678, 5.124, 7.456], [3.622, 2.186, 10.007], [8.121, 3.62, 9.346], [1.629, 8.667, 6.283], [9.012, 5.431, 11.365], [3.06, 7.126, 16.206], [1.677, 8.946, 9.43], [6.603, 10.008, 11.963], [1.655, 8.47, 7.909], [7.398, 9.168, 8.372], [2.902, 8.124, 11.888], [8.087, 10.274, 11.32], [3.852, 3.94, 12.157], [3.836, 0.393, 6.14], [2.869, 3.189, 7.371], [1.332, 8.345, 12.436], [0.127, 3.354, 7.674], [2.907, 5.166, 12.68], [7.943, 5.652, 6.092], [7.91, 9.407, 5.272], [0.242, 8.594, 10.114], [6.96, 10.434, 7.452], [2.794, 8.12, 10.268], [5.672, 6.67, 7.735], [6.789, 10.482, 5.831], [5.194, 10.15, 5.59], [2.125, 0.019, 9.508], [3.964, 9.315, 12.342], [5.534, 3.272, 6.497], [10.352, 8.254, 11.665], [0.074, 8.82, 5.795], [6.182, 8.06, 8.431], [6.534, 6.389, 6.404], [7.602, 4.289, 5.219], [2.514, 9.981, 5.889], [3.943, 3.288, 6.141], [4.75, 10.352, 10.073], [9.007, 8.393, 5.998], [5.048, 10.377, 11.671], [3.984, 0.674, 7.746], [2.973, 6.073, 6.31], [8.116, 2.613, 7.122], [3.692, 1.853, 5.387], [0.288, 2.718, 10.961], [1.873, 4.255, 9.416], [9.042, 3.619, 7.97], [3.614, 4.779, 5.487], [7.008, 1.477, 5.186], [3.455, 6.656, 12.29], [8.846, 6.849, 5.445], [1.477, 4.898, 11.96], [8.979, 4.024, 12.243], [8.65, 8.45, 7.596], [5.913, 5.393, 8.703], [3.595, 0.712, 9.306], [8.514, 1.351, 11.436], [9.566, 2.473, 12.042], [4.539, 2.797, 11.224], [6.818, 4.543, 9.795], [9.591, 6.836, 11.989], [5.845, 3.503, 10.573], [7.038, 2.917, 5.956], [7.919, 9.734, 9.79], [1.665, 5.462, 7.061], [4.848, 1.451, 12.135], [0.536, 5.213, 24.716], [3.601, 1.582, 17.562], [2.818, 3.669, 20.655], [8.176, 6.954, 22.708], [5.456, -0.041, 22.903], [3.391, 9.648, 18.604], [8.22, 1.702, 24.662], [4.106, 8.634, 21.079], [0.53, 1.713, 24.722], [5.457, 8.586, 19.178], [2.899, 6.99, 20.64], [10.5, 5.098, 19.296], [5.459, 5.319, 19.281], [0.529, 8.716, 24.723], [6.928, 3.454, 24.289], [7.986, 7.0, 20.559], [9.243, 8.792, 21.006], [5.3, 6.915, 14.637], [9.286, 3.489, 18.998], [6.698, 6.856, 18.972], [8.176, 3.452, 22.704], [8.22, 8.699, 24.668], [5.455, 3.459, 22.899], [1.678, 6.964, 24.294], [0.206, -0.039, 22.906], [3.03, -0.19, 20.491], [2.926, 6.97, 22.707], [1.251, 3.162, 19.551], [8.929, 1.495, 16.277], [8.176, -0.049, 22.71], [5.455, 6.962, 22.901], [9.244, 1.692, 21.022], [5.407, 1.851, 19.055], [0.203, 6.964, 22.907], [4.34, 1.709, 23.188], [6.926, 6.954, 24.292], [6.676, 8.53, 20.972], [8.666, 9.096, 16.182], [1.676, -0.036, 24.297], [8.225, 5.198, 24.662], [9.591, 1.708, 23.191], [6.472, 1.904, 21.072], [5.779, 1.707, 24.716], [2.972, 8.715, 24.667], [9.93, 4.076, 15.249], [1.617, 5.438, 20.456], [7.803, 3.356, 20.539], [10.521, 8.882, 19.433], [7.981, 0.125, 17.269], [4.558, 2.348, 15.002], [6.853, 5.209, 20.826], [7.421, -0.0, 20.611], [2.927, 3.462, 22.703], [2.977, 5.214, 24.658], [2.974, 1.717, 24.665], [9.593, 5.208, 23.19], [1.176, 0.318, 19.94], [0.94, 1.621, 17.543], [4.16, 5.201, 21.051], [9.589, 8.711, 23.194], [6.925, -0.046, 24.294], [5.978, 0.948, 17.104], [5.783, 5.207, 24.713], [4.344, 5.21, 23.185], [9.385, 5.173, 21.024], [0.205, 3.458, 22.905], [0.3, 6.979, 15.092], [9.707, 6.973, 19.118], [1.681, 3.461, 24.292], [4.339, 8.711, 23.192], [5.778, 8.707, 24.72], [2.926, -0.032, 22.71], [3.616, -0.282, 15.631], [2.662, 5.213, 14.271], [1.028, 5.16, 15.378], [6.4, 3.592, 18.953], [5.226, 5.49, 17.044], [3.687, 1.803, 20.76], [5.331, 0.02, 19.924], [4.095, 6.923, 19.067], [7.472, 1.369, 18.989], [1.611, 8.461, 20.519], [0.975, 8.84, 17.548], [4.746, 6.956, 16.209], [4.968, 0.848, 15.594], [0.941, 0.016, 15.467], [10.321, 1.709, 19.287], [10.486, 2.132, 15.298], [10.5, 8.746, 15.753], [1.851, 3.054, 15.58], [1.264, 4.949, 17.486], [2.206, -0.031, 17.176], [5.437, 8.373, 16.996], [6.082, 0.174, 14.551], [10.162, 1.831, 13.388], [9.518, -0.016, 18.668], [7.283, 9.367, 18.754], [2.331, 3.177, 17.52], [3.809, 3.808, 18.861]]}, "run_times": ["melt and quench of 2 cells with the learned potential PET-MAD, 64 runs (171 atoms): 4,347 to 7,940 s each on 4 vCPUs (AMD EPYC).", "r²SCAN relaxation, 126 runs (171 atoms): 133 to 1,594 s each on 16 vCPUs (AMD EPYC, Intel Xeon).", "HSE06 single point, 4 runs (171 atoms): 742 to 1,314 s each on 16 vCPUs (AMD EPYC)."]}